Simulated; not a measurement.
{"formula": "Ge3AsP2", "space_group": "C2/m", "property": "quasiparticle band gap", "method": {"name": "G₀W₀ from r²SCAN, without phonons or spin–orbit coupling, but for the values that name the coupling", "program": "dft", "known_error": "In our tests on 44 semiconductors without heavy atoms, none an oxide, G₀W₀ from r²SCAN missed the measured band gap by 0.15 eV on average, and was more often too wide."}, "notes": ["For the gap with spin–orbit coupling, each band edge is moved as the coupling moves it in r²SCAN.", "The DFT code gives the quasiparticle levels, and our own scripts extrapolate them in plane waves and k-points and interpolate them onto a denser mesh of k-points.", "Coordinates of k are in the reciprocal axes of the conventional cell."], "values": {"band_gap_eV": 1.23, "gap_type": "indirect", "valence_top_at": "zone-boundary point k = (1, 0, −0.5)", "conduction_bottom_at": "near k = (1, 0.47, −0.5)", "least_direct_gap_eV": 1.4, "least_direct_gap_at": "near k = (0.96, 0, −0.36)", "numerical_error_eV": 0.07, "quasiparticle_weight_at_valence_top": 0.77, "quasiparticle_weight_at_conduction_bottom": 0.78, "gap_between_the_same_states_in_r²SCAN_eV": 0.76, "gap_between_the_same_states_with_bare_exchange_eV": 5.5, "band_gap_with_spin_orbit_eV": 1.22, "least_direct_gap_with_spin_orbit_eV": 1.39}, "structure": {"cell": {"a": 15.792, "b": 3.677, "c": 9.457, "beta": 103.54}, "sites": [["Ge", "4i", 0.0686, 0, 0.0932], ["Ge", "4i", 0.2584, 0, 0.7122], ["Ge", "4i", 0.3699, 0, 0.5701], ["As", "4i", 0.032, 0, 0.3353], ["P", "4i", 0.3371, 0, 0.3158], ["P", "4i", 0.346, 0, 0.9484]], "relaxed_in": "r²SCAN+rVV10", "starting_structure": "a calculated one, made by putting other elements into a structure from the Materials Project or the Crystallography Open Database and relaxing it with the learned potential PET-OMat"}, "ground_state": {"method": "r²SCAN+rVV10", "program": "dft", "energy_above_hull_meV_per_atom": 1, "band_gap_eV": 0.73, "magnetic_order": "none"}, "notes_on_the_results": {"notes": ["G₀W₀ starts from r²SCAN without rVV10, whose gap on this structure is 0.76 eV.", "On 24 k-points, with the screening and the empty bands cut off at 100 eV, G₀W₀'s gap is an unconverged 1.13 eV. Extrapolating the mesh, from 10 and 24 points, changes that by +0.03 eV. Extrapolating the basis, by runs with harder PAW files and cutoffs of up to 260 eV on a coarser mesh, and by a remainder that is fitted to higher cutoffs in small cells, changes it by +0.06 eV. An edge lies between the mesh's points, where the correction is interpolated. The numerical error is about ±0.07 eV, mostly from the basis.", "Spin–orbit coupling changes r²SCAN's gap by under 0.02 eV."]}, "run_times": {"this_property": ["G₀W₀@r²SCAN quasiparticle energies with their ground state, 4 runs (12 atoms): from 11 s (3 k-points, 673 bands, 100 eV screening cutoff) to 37 s (3 k-points, 1,352 bands, 165 eV screening cutoff) on 4 vCPUs (AMD EPYC), summing to 1.7 min.", "G₀W₀@r²SCAN quasiparticle energies with their ground state, 2 runs (12 atoms): 11 s (24 k-points, 673 bands, 100 eV screening cutoff) and 2.3 min (3 k-points, 2,608 bands, 260 eV screening cutoff) on 16 vCPUs.", "r²SCAN+rVV10 single point with band energies, 2 runs (12 atoms, 108 k-points): 16 s (bands at 2 k-points) and 18 s (bands at 6 k-points) on 4 vCPUs (Intel Xeon).", "r²SCAN single point, 2 runs (12 atoms): 6 s (36 k-points) and 15 s (150 k-points) on 4 vCPUs (AMD EPYC).", "r²SCAN single point with band energies, 2 runs (12 atoms, 108 k-points): 9 s (bands at 35 k-points) and 11 s (bands at 138 k-points) on 16 vCPUs (AMD EPYC).", "r²SCAN single point with band energies, 3 runs (12 atoms, 108 k-points): from 12 s (bands at 10 k-points) to 14 s (bands at 24 k-points) on 4 vCPUs (AMD EPYC), summing to 39 s.", "r²SCAN+SOC single point with band energies (12 atoms, 60 k-points, with a search for the band edges over many further k-points): 15 s on 16 vCPUs (AMD EPYC).", "r²SCAN single point with band energies (12 atoms, 108 k-points, bands at 1 k-point): 24 s on 4 vCPUs (Intel Xeon).", "Together these used 64 vCPU-minutes."]}}